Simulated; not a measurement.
{"formula": "Y4Bi3Sb", "space_group": "P2/c", "property": "orbital make-up of the electronic states", "method": {"name": "r²SCAN+rVV10, with Löwdin's projections of the states", "program": "our DFT code", "known_error": "In our tests on 61 crystals, our DFT code and VASP agreed within 0.05 eV on a centre and 1 point on a share nine times in ten, but another choice of orbitals often changes a share by 10 to 60% of itself, and typically moves a centre by 0.1 eV, or by 0.3 for an early metal's d and 0.7 for a metal's p."}, "notes": ["Our DFT code projects the states on free atoms' orbitals, made orthogonal by Löwdin's method, and our own script averages over energy, so counts and shares are approximate.", "A shell's centre is the mean energy of the middle 80% of its filled states, over all its element's atoms, and its marks are the means around their 10% and 90% points. Its count includes its share of the bonds, so a formally empty shell has one too.", "Energies are from the Fermi level, and states are counted down to −17 eV. A shell may have gaps between its marks, so its centre is a mean and needn't be a level. Weight in a distant band can pull a mark far out, and the centre too.", "Densities of states are of both spins, and are converged to about 5%, except beside narrow peaks and in dips. Those at the Fermi level are averaged over about 0.1 eV, so beside a steep edge they take in its tail.", "The rest of the states lies in shells that aren't named, such as most elements' outer s, or in no orbital, as between the atoms. Most metals' empty p shells aren't projected on, so their neighbours' counts and shares take in part of that weight.", "The d shell of Y is wide enough to take in part of the neighbours' states, so its weight in the filled states and at the Fermi level can be too high.", "These states are calculated without spin–orbit coupling, which would split Bi 6p and Sb 5p."], "values": {"filled_shells": {"Y 4d": {"electrons_per_atom": 1.9, "centre_eV": null, "lower_mark_eV": null, "upper_mark_eV": -1.1}, "Bi 6s": {"electrons_per_atom": 1.6, "centre_eV": -10.83, "lower_mark_eV": -11.2, "upper_mark_eV": -10.3}, "Bi 6p": {"electrons_per_atom": 3.9, "centre_eV": -2.28, "lower_mark_eV": -3.7, "upper_mark_eV": -1.1}, "Sb 5s": {"electrons_per_atom": 1.5, "centre_eV": -9.31, "lower_mark_eV": -9.5, "upper_mark_eV": -8.6}, "Sb 5p": {"electrons_per_atom": 3.9, "centre_eV": -2.45, "lower_mark_eV": -3.7, "upper_mark_eV": -1.3}}, "states_at_the_fermi_level_per_eV_per_atom": 0.11, "mean_states_per_eV_per_atom_in_ranges_from_the_fermi_level": {"−1.5 to 0 eV": 0.37, "−0.3 to 0 eV": 0.094, "0 to 0.3 eV": 0.12, "0 to 1.5 eV": 0.31}, "shares_at_the_fermi_level_percent": {"Y 4d": 62, "Bi 6p": 27, "Sb 5p": 8, "the rest": 3}, "states_at_the_fermi_level_per_eV_per_atom_of_its_element": {"Y 4d": 0.14, "Bi 6s": 0.0, "Bi 6p": 0.083, "Sb 5s": 0.0, "Sb 5p": 0.069}}, "structure": {"cell": {"a": 7.674, "b": 8.86, "c": 7.673, "beta": 109.48}, "sites": [["Y", "4g", 0.2513, 0.1272, 0.0022], ["Y", "4g", 0.2538, 0.3771, 0.4996], ["Bi", "2e", 0, 0.1251, 0.25], ["Bi", "2e", 0, 0.6248, 0.25], ["Bi", "2f", 0.5, 0.8748, 0.25], ["Sb", "2f", 0.5, 0.3752, 0.25]], "relaxed_in": "r²SCAN+rVV10", "starting_structure": "a calculated one from the Alexandria database"}, "ground_state": {"method": "r²SCAN+rVV10", "program": "our DFT code", "energy_above_hull_meV_per_atom": 1, "magnetic_order": "none"}, "notes_on_the_results": {"notes": ["Part of Y 4d lies far down, among the s bands, which pull its lower mark down to −7.9 eV, and can pull its centre too, which comes out at −2.44 eV, so neither is given as a value.", "Within 1.5 eV of the Fermi level the density of states, per eV and atom and averaged over about 0.1 eV, is highest (0.90) at the lower end of that range. Within 1.5 eV of the Fermi level it is lowest (0.093) at −0.15 eV.", "The remaining notes are on the crystal's structure and ground state.", "Spin–orbit coupling takes the ground state's density of states at the Fermi level from 0.11 to 0.14 per eV per atom."]}, "run_times": {"this_property": ["Our DFT code, r²SCAN+rVV10 single point with density of states (16 atoms, 100 k-points, 648-point k-mesh for the density of states): 2.0 min on 16 vCPUs (AMD EPYC)."]}}